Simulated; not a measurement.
{"formula": "Ba3MgGe2", "space_group": "Ibam", "property": "Seebeck coefficient against doping and temperature", "of": {"carriers": "holes"}, "method": {"name": "Boltzmann equation at a constant relaxation time, on HSE06's bands with spin–orbit coupling, as our own script fitted them to its levels and r²SCAN's", "program": "The DFT code and BoltzTraP2 26.3.1", "known_error": "In our tests on 16 doped crystals with gaps under 1 eV in r²SCAN, it missed 66 measured coefficients by 20 μV/K in the median, and nine in ten by under 70."}, "notes": ["BoltzTraP2 interpolated the bands from 162 k-points that symmetry leaves distinct, and misses further points near the edges by about 3 meV.", "The undoped values hang on the gap, and the coefficient above all on the assumption that electrons and holes have the same relaxation time. At 300 K they hold only for a perfect crystal, since a real one's defects can outnumber so few carriers.", "Each mass is that of one parabolic band with as many holes and the same conductivity or Seebeck coefficient. Those are of the holes alone, and count the undoped crystal's own among them.", "The values without an axis are for grains of all orientations side by side.", "While one sign of carrier conducts, the coefficient depends on how the relaxation time changes with energy, and not on its length. The second set of values has scattering in proportion to the density of states, which in doped crystals missed measurements by more, nearly always falling short, and sometimes had the wrong sign.", "The highest power factor is sought among the dopings of 10¹⁷ to 10²¹ per cm³ that give the coefficient the carriers' own sign, and leave the Fermi level within 0.5 eV of the gap.", "Doping only moves the Fermi level in the static crystal's bands, which is crude at 10²¹ per cm³. Phonon drag and polarons are left out, and whether the crystal can be so doped or so heated isn't calculated."], "caution": "Some of these results are doubtful; see the notes after them.", "values": {"net_doping_per_cm3": [1e+18, 1e+19, 1e+20, 1e+21], "seebeck_coefficient_microvolt_per_K": {"300 K": [552, 364, 212, 66], "600 K": [175, 472, 293, 111], "900 K": [-117, 100, 318, 139]}, "seebeck_coefficient_with_scattering_by_density_of_states_microvolt_per_K": {"300 K": [387, 197, 54, 36], "600 K": [-310, 274, 169, 64], "900 K": [-261, -233, 163, 89]}, "seebeck_coefficient_by_axis_microvolt_per_K": {"a": {"300 K": [542, 354, 205, 62], "600 K": [91, 460, 285, 102], "900 K": [-173, 27, 307, 132]}, "b": {"300 K": [556, 368, 220, 74], "600 K": [255, 479, 296, 103], "900 K": [-120, 108, 312, 123]}, "c": {"300 K": [560, 371, 214, 67], "600 K": [223, 479, 297, 120], "900 K": [-60, 158, 329, 149]}}, "conductivity_over_relaxation_time_1e18_per_ohm_m_s": {"300 K": [0.037, 0.36, 3.2, 23], "600 K": [0.056, 0.26, 2.5, 20], "900 K": [0.5, 0.48, 2.0, 17]}, "conductivity_over_relaxation_time_by_axis_1e18_per_ohm_m_s": {"a": {"300 K": [0.043, 0.42, 3.5, 25], "600 K": [0.067, 0.28, 2.6, 20], "900 K": [0.64, 0.56, 2.1, 16]}, "b": {"300 K": [0.017, 0.17, 1.5, 13], "600 K": [0.024, 0.13, 1.2, 10], "900 K": [0.22, 0.22, 0.97, 7.9]}, "c": {"300 K": [0.052, 0.51, 4.7, 33], "600 K": [0.077, 0.38, 3.6, 29], "900 K": [0.65, 0.66, 3.0, 26]}}, "undoped_seebeck_coefficient_microvolt_per_K": {"300 K": -286, "600 K": -180, "900 K": -138}, "undoped_seebeck_coefficient_with_scattering_by_density_of_states_microvolt_per_K": {"300 K": -640, "600 K": -383, "900 K": -260}, "undoped_seebeck_coefficient_by_axis_microvolt_per_K": {"a": {"300 K": -368, "600 K": -242, "900 K": -191}, "b": {"300 K": -106, "600 K": -117, "900 K": -144}, "c": {"300 K": -252, "600 K": -136, "900 K": -83}}, "undoped_conductivity_over_relaxation_time_1e18_per_ohm_m_s": {"300 K": 0.0002, "600 K": 0.061, "900 K": 0.52}, "undoped_conductivity_over_relaxation_time_by_axis_1e18_per_ohm_m_s": {"a": {"300 K": 0.00026, "600 K": 0.08, "900 K": 0.66}, "b": {"300 K": 7.1e-05, "600 K": 0.024, "900 K": 0.23}, "c": {"300 K": 0.00026, "600 K": 0.08, "900 K": 0.66}}, "undoped_carriers_of_each_sign_per_cm3": {"300 K": 1600000000000000.0, "600 K": 6.5e+17, "900 K": 7.3e+18}, "fermi_level_below_the_valence_band_top_eV": {"300 K": [-0.08, -0.02, 0.05, 0.16], "600 K": [-0.24, -0.14, -0.01, 0.14], "900 K": [-0.3, -0.25, -0.1, 0.11]}, "conductivity_mass_in_electron_masses": {"300 K": [0.75, 0.77, 0.87, 1.2], "600 K": [1.1, 1.1, 1.1, 1.4], "900 K": [1.4, 1.4, 1.4, 1.7]}, "seebeck_mass_in_electron_masses": {"300 K": [1.6, 1.7, 2.3, 2.3], "600 K": [2.2, 2.2, 2.2, 2.0], "900 K": [2.0, 2.0, 2.0, 1.8]}, "highest_power_factor_over_relaxation_time_1e10_W_per_m_K2_s": {"300 K": 18, "600 K": 30, "900 K": 35}, "doping_at_that_power_factor_per_cm3": {"300 K": 3e+20, "600 K": 4e+20, "900 K": 6e+20}, "seebeck_coefficient_at_that_power_factor_microvolt_per_K": {"300 K": 147, "600 K": 176, "900 K": 186}, "gap_of_these_bands_eV": 0.46}, "structure": {"cell": {"a": 7.838, "b": 15.394, "c": 7.002}, "sites": [["Ba", "4a", 0, 0, 0.25], ["Ba", "8j", 0.1869, 0.3193, 0], ["Mg", "4b", 0.5, 0, 0.25], ["Ge", "8j", 0.2081, 0.6077, 0]], "relaxed_in": "r²SCAN", "starting_structure": "a calculated one from the Alexandria database"}, "ground_state": {"method": "r²SCAN", "program": "dft", "energy_above_hull_meV_per_atom": 74, "magnetic_order": "none"}, "notes_on_the_results": {"notes": ["The bands are r²SCAN's, corrected by a fit to HSE06's own levels at 48 k-points. Near the edges the fit misses a point that is left out of it by about 6 meV, on average.", "The bands have a gap of 0.46 eV, against a gap of 0.27 eV in r²SCAN with spin–orbit coupling.", "Within 0.3 eV of their top, the valence bands have maxima at Γ (one valley), at the zone-boundary point k = (0.5, 0.5, 0) (one valley, 0.07 eV lower) and at a point near k = (0.43, 0, 0.23) (4 valleys, 0.08 eV lower). Here k is in the reciprocal axes of the conventional cell. Valleys with a barrier of under 15 meV between them count as one.", "The undoped crystal's own electrons and holes change the coefficient by 10 μV/K or more up to 10¹⁹ per cm³ at 600 K and up to 10²⁰ at 900 K, and the second set's often at heavier doping and lower temperature too. Those values, of which some even have their sign reversed, hang on the gap, and on giving electrons and holes the same relaxation time.", "The remaining notes are on the crystal's structure and ground state.", "In r²SCAN, a gap as narrow as this crystal's is often half the real one, or less."]}, "run_times": {"this_property": ["r²SCAN+SOC single point with band energies, 6 runs (12 atoms, 48 k-points): from 16 s (bands at 6 k-points) to 2.7 min (bands at 60 k-points) on 16 vCPUs (Intel Xeon), summing to 6.2 min.", "Gaussian-process model of a hybrid's correction to the bands, 4 runs: 1 s each on 4 vCPUs (AMD EPYC), summing to 4 s.", "HSE06+SOC single point with band energies, 4 runs (12 atoms, 16 k-points, light settings): from 53 s (bands at 9 k-points) to 92 s (bands at 12 k-points) on 32 vCPUs, summing to 5.1 min.", "BoltzTraP2, band interpolation and Boltzmann transport (12 atoms, 14 bands, 162 irreducible k-points): 3 s on 4 vCPUs (AMD EPYC).", "BoltzTraP2, band interpolation and search for valleys (12 atoms, 14 bands, 162 irreducible k-points): 2 s on 4 vCPUs (AMD EPYC).", "Together these used 4.4 vCPU-hours."]}}